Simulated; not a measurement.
{"conductor": "Ag (fcc)", "space_group": "Fm-3m (225)", "shape": "a free-standing (110) film", "atoms_in_the_bare_cut's_repeat": "Ag5", "nominal_thickness_nm_at_r²SCAN's_lattice": 0.73, "series": ["The (110) films of Ag (fcc)", "Conductors' bare films of about 0.7 nm in thickness"], "about": "The ballistic conductance counts the channels that are open along the current, with the atoms at rest. It's the most that this perfect periodic structure could pass, with ideal contacts, and isn't a resistivity: a real line conducts far less once it's longer than a mean free path, and roughness can scatter its surface's states most.", "method": "Plane-wave PAW DFT in VASP, in r²SCAN, PBEsol, RPBE and PBEsol+SOC, at 450 eV, with the datasets Ag, about 15 Å of vacuum and no dipole correction. The structure is r²SCAN's, and in PBEsol and RPBE it's scaled evenly to that method's own bulk volume, without being relaxed again. PBEsol+SOC adds spin–orbit coupling to PBEsol's converged potential, without further self-consistency. The self-consistent run, which gives the work function, has a Gaussian smearing of 0.06 eV, and k-points that span 96 Å or more. In its fixed potential we took the bands and their slopes at 494 k-points in r²SCAN, on a mesh that is 2 times as fine near the Fermi level. Our own script then continued each level linearly across its cell of that mesh, found the chemical potential at 300 K, and averaged the number of open channels over the electrons' energies. The bulk's values are calculated likewise, along the same direction. The nominal thickness is that of a layer that holds the conductor's atoms at the bulk's mean volume for an atom. The excess energy is at 0 K, over as much of the bulk crystal as its atoms make. 1 fΩ m² is 10⁻¹⁵ Ω m², and one quantum is 77.5 µS.", "structure_found_by": "It's a flat cut through the crystal. It keeps r²SCAN's bulk lattice along its plane, in the shortest repeat. PBEsol relaxed all its atoms, both as cut and from a shaken start with no symmetry. The shaken one ended no lower, to within 4 meV, so r²SCAN then relaxed the other. Longer repeats and other packings weren't searched, so it needn't be the lowest form, and a real film might reconstruct or break up. r²SCAN's relaxation has 0.1 eV of smearing, and k-points that span 40 Å or more. With those it also tried a start with parallel moments and one with mixed signs. No moment of 0.1 μB stayed that lowers the cell by 3 meV, so the final runs start with no spin.", "tests": "Our sums gave free electrons' exact conductance within 1% in one, two and three dimensions, but they can miscount at a node or a small gap, usually upwards, unless the mesh there is very fine. Several metals' bulk conductances are within about 1% of those that a second code, our DFT code, gave by another method, and CoSi's and CuAl2's within 3%. A finer mesh moved most tested bulks' by at most about 1%. In seven films, of Cu, Ru, Mo, NiAl, MoP, CoSi and NbAs, a cutoff of 600 eV, 5 Å more vacuum, denser k-points or a finer mesh for the bands moved r²SCAN's conductance by at most 1.1%, its excess energy by 0.4% and its work function by 0.03 eV (0.7%). ", "lab_check": "The conductance hasn't been checked against measurements. The work functions missed our check, on 24 clean faces of ten elements, in films of 1.5 nm or more, against Derry, Kern and Worth's recommended values (as arXiv:1902.07811 quotes them). On average r²SCAN's were 0.28 eV (5.9%) off, PBEsol's 0.20 eV (4.2%) and RPBE's 0.41 eV (8.7%), mostly too low, where our mark was 5%. Their changes between faces were 38 to 43% off, against a mark of 35%, though about 89% had the right sign.", "results": {"r²SCAN": {"ballistic_conductance_along": {"[1-10]": {"in_quanta_of_2e2_over_h_per_nm_of_width": 8.9, "per_area_of_the_cross_section_per_fOhm_m2": 0.95, "the_bulk's_per_fOhm_m2": 0.907, "over_the_bulk's": 1.05, "quanta_with_the_chemical_potential_shifted_by_eV": {"-0.2": 8.62, "-0.1": 8.76, "+0.1": 9.03, "+0.2": 9.15}, "conductivity_over_the_bulk's_if_all_states_had_one_lifetime": 1.04}, "[001]": {"in_quanta_of_2e2_over_h_per_nm_of_width": 7.48, "per_area_of_the_cross_section_per_fOhm_m2": 0.799, "the_bulk's_per_fOhm_m2": 0.856, "over_the_bulk's": 0.933, "quanta_with_the_chemical_potential_shifted_by_eV": {"-0.2": 7.15, "-0.1": 7.32, "+0.1": 7.64, "+0.2": 7.79}, "conductivity_over_the_bulk's_if_all_states_had_one_lifetime": 0.786}}, "density_of_states_at_the_chemical_potential_per_eV_and_atom_of_the_conductor": 0.265, "the_bulk's_density_of_states": 0.258, "work_function_eV": 4.13, "excess_energy_eV_per_atom": 0.315, "excess_energy_per_nominal_surface_J_m2": 1.06}, "PBEsol": {"lengths_scaled_by": 0.9872, "ballistic_conductance_along": {"[1-10]": {"in_quanta_of_2e2_over_h_per_nm_of_width": 9.07, "per_area_of_the_cross_section_per_fOhm_m2": 0.981, "the_bulk's_per_fOhm_m2": 0.925, "over_the_bulk's": 1.06, "quanta_with_the_chemical_potential_shifted_by_eV": {"-0.2": 8.78, "-0.1": 8.93, "+0.1": 9.14, "+0.2": 9.08}, "conductivity_over_the_bulk's_if_all_states_had_one_lifetime": 1.03}, "[001]": {"in_quanta_of_2e2_over_h_per_nm_of_width": 7.54, "per_area_of_the_cross_section_per_fOhm_m2": 0.816, "the_bulk's_per_fOhm_m2": 0.87, "over_the_bulk's": 0.937, "quanta_with_the_chemical_potential_shifted_by_eV": {"-0.2": 7.2, "-0.1": 7.38, "+0.1": 7.69, "+0.2": 7.72}, "conductivity_over_the_bulk's_if_all_states_had_one_lifetime": 0.791}}, "density_of_states_at_the_chemical_potential_per_eV_and_atom_of_the_conductor": 0.275, "the_bulk's_density_of_states": 0.262, "work_function_eV": 4.31, "excess_energy_eV_per_atom": 0.34, "excess_energy_per_nominal_surface_J_m2": 1.17}, "RPBE": {"lengths_scaled_by": 1.0253, "ballistic_conductance_along": {"[1-10]": {"in_quanta_of_2e2_over_h_per_nm_of_width": 8.61, "per_area_of_the_cross_section_per_fOhm_m2": 0.897, "the_bulk's_per_fOhm_m2": 0.867, "over_the_bulk's": 1.03, "quanta_with_the_chemical_potential_shifted_by_eV": {"-0.2": 8.32, "-0.1": 8.48, "+0.1": 8.74, "+0.2": 8.9}, "conductivity_over_the_bulk's_if_all_states_had_one_lifetime": 1.03}, "[001]": {"in_quanta_of_2e2_over_h_per_nm_of_width": 7.22, "per_area_of_the_cross_section_per_fOhm_m2": 0.752, "the_bulk's_per_fOhm_m2": 0.822, "over_the_bulk's": 0.914, "quanta_with_the_chemical_potential_shifted_by_eV": {"-0.2": 6.82, "-0.1": 7.03, "+0.1": 7.37, "+0.2": 7.51}, "conductivity_over_the_bulk's_if_all_states_had_one_lifetime": 0.771}}, "density_of_states_at_the_chemical_potential_per_eV_and_atom_of_the_conductor": 0.287, "the_bulk's_density_of_states": 0.284, "work_function_eV": 3.99, "excess_energy_eV_per_atom": 0.205, "excess_energy_per_nominal_surface_J_m2": 0.66}, "PBEsol+SOC": {"lengths_scaled_by": 0.9872, "ballistic_conductance_along": {"[1-10]": {"in_quanta_of_2e2_over_h_per_nm_of_width": 9.07, "per_area_of_the_cross_section_per_fOhm_m2": 0.981, "the_bulk's_per_fOhm_m2": 0.925, "over_the_bulk's": 1.06, "quanta_with_the_chemical_potential_shifted_by_eV": {"-0.2": 8.79, "-0.1": 8.93, "+0.1": 9.14, "+0.2": 8.97}, "conductivity_over_the_bulk's_if_all_states_had_one_lifetime": 1.03}, "[001]": {"in_quanta_of_2e2_over_h_per_nm_of_width": 7.51, "per_area_of_the_cross_section_per_fOhm_m2": 0.813, "the_bulk's_per_fOhm_m2": 0.87, "over_the_bulk's": 0.934, "quanta_with_the_chemical_potential_shifted_by_eV": {"-0.2": 7.17, "-0.1": 7.35, "+0.1": 7.66, "+0.2": 7.67}, "conductivity_over_the_bulk's_if_all_states_had_one_lifetime": 0.786}}, "density_of_states_at_the_chemical_potential_per_eV_and_atom_of_the_conductor": 0.277, "the_bulk's_density_of_states": 0.263}}, "agreement_on_the_conductance_per_area": {"[1-10]": {"range_across_methods_as_percent_of_their_mean": 9, "it_is": "within 3% of the bulk's in at least one method"}, "[001]": {"range_across_methods_as_percent_of_their_mean": 8, "it_is": "below the bulk's in every method"}}, "inside_the_film": {"about": "In r²SCAN. The shares of the conductance along [1-10] weigh each state by its projections on the atoms' spheres, which favour d orbitals.", "layers": 5, "spacings_of_the_top_layers_in_the_bulk_and_here_A": [[1.451, 1.332], [1.451, 1.489], [1.451, 1.489]], "percent_of_the_conductance_by_layer_from_the_top": [["Ag", 19.9], ["Ag", 19.9], ["Ag", 20.5], ["Ag", 19.9], ["Ag", 19.9]]}, "structure_in_r²SCAN": {"repeat_A": [[2.9027, 0.0, 0.0], [0.0, 4.105, 0.0]], "currents'_directions": {"[1-10]": [1.0, 0.0, 0.0], "[001]": [0.0, 1.0, 0.0]}, "atoms_A": [["Ag", 0.0, 0.0, 7.579], ["Ag", 1.451, 2.053, 8.911], ["Ag", 0.0, 0.0, 10.4], ["Ag", 1.451, 2.053, 11.889], ["Ag", 0.0, 0.0, 13.221]]}, "run_times": ["r²SCAN relaxation of a bulk crystal, in VASP (1 atoms): 16 s on 16 vCPUs (Intel Xeon).", "r²SCAN bands of a bulk crystal, in VASP (1 atoms): 154 s on 16 vCPUs (AMD EPYC).", "PBEsol relaxation of a bulk crystal, in VASP, 2 runs (1 atoms): 5 to 8 s each on 16 vCPUs (Intel Xeon).", "PBEsol bands of a bulk crystal, in VASP (1 atoms): 69 s on 16 vCPUs (AMD EPYC).", "RPBE relaxation of a bulk crystal, in VASP, 2 runs (1 atoms): 6 to 12 s each on 16 vCPUs (Intel Xeon).", "RPBE bands of a bulk crystal, in VASP (1 atoms): 113 s on 16 vCPUs (Intel Xeon).", "PBEsol bands with spin–orbit coupling of a bulk crystal, in VASP (1 atoms): 325 s on 16 vCPUs (Intel Xeon).", "PBEsol relaxation of a film, in VASP, 2 runs (5 atoms): 58 to 70 s each on 16 vCPUs (AMD EPYC, Intel Xeon).", "r²SCAN relaxation of a film, in VASP (5 atoms): 159 s on 16 vCPUs (Intel Xeon).", "r²SCAN single point of a film, in VASP, 2 runs (5 atoms): 173 to 193 s each on 16 vCPUs (AMD EPYC, Intel Xeon).", "r²SCAN bands of a film, in VASP (5 atoms): 952 s on 16 vCPUs (AMD EPYC).", "r²SCAN single point of a bulk crystal, in VASP (1 atoms): 390 s on 16 vCPUs (AMD EPYC).", "PBEsol bands of a film, in VASP (5 atoms): 573 s on 16 vCPUs (AMD EPYC).", "PBEsol single point of a bulk crystal, in VASP (1 atoms): 145 s on 16 vCPUs (AMD EPYC).", "RPBE bands of a film, in VASP (5 atoms): 985 s on 16 vCPUs (AMD EPYC).", "RPBE single point of a bulk crystal, in VASP (1 atoms): 281 s on 16 vCPUs (AMD EPYC).", "PBEsol bands with spin–orbit coupling of a film, in VASP (5 atoms): 1,364 s on 16 vCPUs (AMD EPYC)."]}